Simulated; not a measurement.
{"conductor": "RhAl (CsCl type)", "fault": "Rh-rich antiphase boundary on (1 1 1), with the vector 1/2[1 -1 1]", "series": ["Planar faults in RhAl (CsCl type)", "The transition-metal-rich antiphase boundary on (1 1 1), with the vector 1/2[1 -1 1], in CsCl type conductors"], "method_of_the_energies": "Plane-wave PAW DFT in our DFT code, at 0 K, without vibrations or spin–orbit coupling. The periodic cell has 42 atoms, and two faults about 18 Å apart, which an inversion makes alike. r²SCAN relaxed its atoms (to 0.015 eV/Å, on a coarser mesh, and without the program's test for saddles) and its third vector. The energies are single points on a mesh of 776 k-points in the whole zone, in 2 layers along the normal, with a Gaussian smearing of 0.15 eV extrapolated to none, and with the search for lower electronic states on. Those in PBEsol and RPBE are on r²SCAN's structures, scaled evenly to each method's own bulk volume. The plane waves fade out smoothly around 450 eV in r²SCAN, 450 eV in PBEsol and 450 eV in RPBE. The fault's energy is the excess over the perfect crystal, on the same k-points in the plane, so that much of their error cancels. This fault is off the crystal's composition, so its energy depends on the chemical potential of Al. It's given at that of elemental Al, the highest possible, at which the compound needn't be stable. It falls by 1.04 J/m² for each eV by which that potential is lower.", "method_of_the_resistance": "Landauer transmission at zero bias between two semi-infinite perfect crystals, from plane-wave PAW DFT in our DFT code, in r²SCAN, PBEsol and LAK (the meta-GGA of Lebeda, Aschebrock and Kümmel), all on one structure. The junction's potential comes from a slab of 56 atoms, with about 15 Å or more of each crystal, k-points that span 38 Å or more, a Gaussian smearing of 0.1 eV and no search for lower electronic states. The program then solved that slab again with Fermi–Dirac occupations at 300 K, on k-points that it chose for an error of 2% in the resistance (676 inequivalent ones in r²SCAN, where the table of runs counts the first run's). Each crystal's potential comes from a bulk run of its own. The plane waves fade out smoothly around 450 eV in r²SCAN, 360 eV in PBEsol and 570 eV in LAK. The conductance per area, G, is averaged over the electrons' energies at 300 K, with the atoms at rest, and is summed over 2,035 inequivalent k-points in r²SCAN, which the program refined. With G₁ and G₂ the perfect crystals' ballistic conductances, the specific resistance is 1/G − (1/G₁ + 1/G₂)/2, a formula that takes the arriving electrons' directions to be randomised. 1 fΩ m² is 10⁻¹⁵ Ω m². The junction is one fault of the periodic cell, cut midway to the next on each side, and not relaxed again.", "structure_found_by": "The crystal above a plane was moved by the vector, which has a part along the normal, so that atomic layers are missing or doubled there. The plane's place was chosen to leave it Rh-rich. r²SCAN relaxed that from a shaken start, in its smallest repeat. So it's the sharp fault, with no search for a wider or rebuilt one.", "tests": "For four faults in Cu, Ru and NiAl, a cell about 1.5 times as long, on finer meshes, changed the energy by under 1% and the resistance by under 3%. On 15 ordered grain boundaries in 11 conductors, 25 Å of each crystal in the slab changed the resistance by at most 0.5%. As a second code, SIESTA with TBtrans repeated 21 of our smaller general boundaries and faults in PBEsol, on the same structures and by the same formula. Of those, 9 had guests, and all were drawn at random. Our DFT code's whole resistance differed from SIESTA's by a median 0.9%, and by at most 19%.", "lab_check": "We found no usable measurement of the resistance of a boundary or fault in such a compound. On elemental metals' clean boundaries this method missed its lab check, as in earlier studies, since real polycrystals resisted up to several times as much. These energies haven't been compared with measurements.", "geometry": {"r²SCAN_lattice_constants_A": [2.979, 2.979, 2.979], "further_slide_as_it_relaxed_A": 0.0, "Al_atoms_beyond_the_formula's_per_nm2": -6.5}, "doubts": ["Some of these results are doubtful; see the notes after them."], "energy_at_the_chemical_potential_of_elemental_Al_J_m2": {"r²SCAN": 3.183, "PBEsol": 3.047, "RPBE": 2.765}, "resistance": {"r²SCAN": {"specific_resistance_fOhm_m2": 1.43, "conductance_per_fOhm_m2": 0.2628, "perfect_crystal's_ballistic_conductance_per_fOhm_m2": 0.42, "percent_of_channels_reflected": 37.5, "program's_estimate_of_the_k_sum's_error_in_the_conductance_percent": 0.7}, "PBEsol": {"specific_resistance_fOhm_m2": 1.45, "conductance_per_fOhm_m2": 0.2651, "perfect_crystal's_ballistic_conductance_per_fOhm_m2": 0.431, "percent_of_channels_reflected": 38.5, "program's_estimate_of_the_k_sum's_error_in_the_conductance_percent": 0.7}, "LAK": {"specific_resistance_fOhm_m2": 1.45, "conductance_per_fOhm_m2": 0.2553, "perfect_crystal's_ballistic_conductance_per_fOhm_m2": 0.406, "percent_of_channels_reflected": 37.1, "program's_estimate_of_the_k_sum's_error_in_the_conductance_percent": 0.7}}, "its_range_across_methods_as_percent_of_their_mean": 2.0, "resistivity_that_one_such_fault_across_a_line_every_10_nm_would_add_uOhm_cm": {"r²SCAN": 14.3, "PBEsol": 14.5, "LAK": 14.5}, "copper_by_the_same_methods": {"of": "the mean of six asymmetric high-angle grain boundaries", "specific_resistance_fOhm_m2": {"r²SCAN": 0.185, "PBEsol": 0.184, "LAK": 0.19}, "this_one's_over_that": {"r²SCAN": 7.7, "PBEsol": 7.9, "LAK": 7.6}}, "the_fault": {"about": "In r²SCAN, against the perfect crystal with as many atoms, so that the excess volume and the changes in pairs include the change of composition. An atom is disturbed if its dozen or so nearest neighbours lie, as a root mean square, over 0.26 Å from their places on either side, where one of the wrong element counts as missing.", "repeat's_area_A2": 15.4, "excess_volume_A3_per_A2": 0.2, "disturbed_atoms_per_nm2": 39.0, "thickness_of_their_layer_A": 4.6, "change_in_pairs_within_2.78_A_per_nm2": {"Al–Al": 6.5, "Al–Rh": -39.0, "Rh–Rh": 19.5}, "shortest_distances_A": {"Al–Al": {"here": 2.7, "in_the_bulk": 2.98}, "Al–Rh": {"here": 2.46, "in_the_bulk": 2.58}, "Rh–Rh": {"here": 2.76, "in_the_bulk": 2.98}}, "roomiest_hole's_distance_to_its_atoms_A": {"here": 1.74, "in_the_bulk": 1.67}}, "structure": {"repeat_in_the_plane_A": [[4.2123, 0.0, 0.0], [2.1061, 3.648, 0.0]], "lower_crystal": {"fills_the_heights_below_A": -0.43, "vectors_A": [[-2.1061, -3.648, 0.0], [2.1062, -3.648, 0.0], [0.0, -2.432, 1.7197]], "atoms_A": [["Rh", 0.0, 0.0, 0.0], ["Al", 0.0, 0.0, 2.579]]}, "atoms_between_A": [["Rh", 0.0, 0.0, 0.0], ["Al", 4.212, 2.432, 0.86], ["Rh", 2.106, 1.216, 1.712], ["Al", 0.0, 0.0, 2.584], ["Rh", 4.213, 2.432, 3.417], ["Al", 2.107, 1.216, 4.32], ["Rh", 0.001, 0.0, 5.118], ["Al", 4.213, 2.432, 6.023], ["Rh", 2.107, 1.216, 6.824], ["Al", 0.001, 0.0, 7.777], ["Rh", 4.214, 2.432, 8.479], ["Rh", 2.109, 1.216, 9.775], ["Al", 0.003, 0.001, 10.477], ["Rh", 4.215, 2.433, 11.43], ["Al", 2.109, 1.217, 12.231], ["Rh", 0.003, 0.001, 13.136], ["Al", 4.215, 2.433, 13.934], ["Rh", 2.109, 1.217, 14.837], ["Al", 0.003, 0.001, 15.67], ["Rh", 4.215, 2.433, 16.541], ["Al", 2.108, 1.217, 17.393], ["Rh", 0.002, 0.001, 18.253]], "upper_crystal": {"fills_the_heights_above_A": 18.683, "vectors_A": [[-2.1061, -3.648, 0.0], [2.1062, -3.648, 0.0], [0.0, -2.432, 1.7197]], "atoms_A": [["Rh", 0.002, 0.001, 18.253], ["Al", 0.002, 0.001, 20.832]]}}, "notes_on_the_results": {"doubts": ["In r²SCAN and LAK: a crystal's potential in the slab strays from its bulk's by over 0.15 eV somewhere, so the slab may be too short."]}, "run_times": ["r²SCAN relaxation of the bulk, in our DFT code, 2 runs (1 to 2 atoms): 5 to 7 s each on 16 vCPUs (AMD EPYC).", "r²SCAN relaxation of the faulted cell, in our DFT code (42 atoms): 9 s on one H200.", "r²SCAN single points of the grains' perfect crystals, in our DFT code (2 atoms): 7 s on one H100.", "r²SCAN single point of the bicrystal, in our DFT code (42 atoms): 67 s on one H200.", "r²SCAN single points of the grains' perfect crystals, in our DFT code (2 atoms): 20 s on one H200.", "PBEsol relaxation of the bulk, in our DFT code (2 atoms): 8 s on one H200.", "PBEsol single point of the bicrystal, in our DFT code (42 atoms): 26 s on one H200.", "PBEsol single points of the grains' perfect crystals, in our DFT code (2 atoms): 14 s on one H200.", "RPBE relaxation of the bulk, in our DFT code (2 atoms): 7 s on one H200.", "RPBE single point of the bicrystal, in our DFT code (42 atoms): 21 s on one H200.", "RPBE single points of the grains' perfect crystals, in our DFT code (2 atoms): 16 s on one H200.", "r²SCAN single point of elemental Al, in our DFT code (1 atoms): 7 s on one H200.", "PBEsol relaxation of the bulk, in our DFT code (1 atoms): 5 s on 16 vCPUs (AMD EPYC).", "PBEsol single point of elemental Al, in our DFT code (1 atoms): 6 s on 16 vCPUs (AMD EPYC).", "RPBE relaxation of the bulk, in our DFT code (1 atoms): 6 s on 16 vCPUs (AMD EPYC).", "RPBE single point of elemental Al, in our DFT code (1 atoms): 6 s on 16 vCPUs (AMD EPYC).", "r²SCAN transmission in our DFT code (56 atoms): 3,742 s on 32 vCPUs (AMD EPYC).", "PBEsol transmission in our DFT code (56 atoms): 1,778 s on 32 vCPUs (AMD EPYC).", "LAK transmission in our DFT code (56 atoms): 12,377 s on 32 vCPUs (AMD EPYC)."]}